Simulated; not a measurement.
{"series": "Core levels after adsorption of MeOH on hydroxylated SiO₂", "what_changes": "its form and face", "about": "These values are gathered from the members' own records, and the series may have further members that aren't given here. A pair of members is compared in the methods that have both. The methods disagree on it if two put it in opposite orders, each by more than any stated margin, and it's otherwise too close to tell if one is within that margin. Signs are counted likewise. A percentage is null where the mean size is within the margin. Agreement between methods doesn't show that they're right.", "quantities": [{"quantity": "O 1s binding energy from the clean face's vacuum level, in eV", "methods_and_checks": ["Plane-wave PAW DFT in VASP 6.6.1, as the difference of total energies with and without a core hole, corrected on a surface for the hole's periodic images. Each functional takes the same structure, which r²SCAN+rVV10 in our DFT code relaxed, mostly from a learned potential's proposal. Each element's binding energies are tied to one measured line, so the functionals' agreement on their size shows little, and it's their changes between members that test them. The runs have a frozen core, and on our test molecules r²SCAN's 2p shifts of Al, Si, P and S were on average 6 to 7% larger than all-electron PySCF's, by up to 0.6 eV, and some metals' were off by as large a share or more. A small shift whose initial- and final-state parts nearly cancel can be off by a larger one. A member with unlike atoms of an element gives the sort that its note names. Unless the quantity names an element, that atom can be of another element from one member to the next, as the one that binds comes first. Outside metals each face has its own zero, its vacuum level, so a change of binding energy between faces includes that of their potentials, and spectra wouldn't show it as it stands. Members can differ in their site and coverage, and their own records have the known errors."], "members": [{"member": "α-cristobalite SiO₂(101) with 4.9 single silanols per nm²", "note": "1s of O in MeOH (which has no bond to the surface), bonded to H and C; its sort is unchecked against measurements", "r²SCAN": 539.13, "HSE06": 539.12, "PBEsol": 539.18}, {"member": "amorphous SiO₂ with 4.1 OH per nm²", "note": "1s of O in MeOH (which has no bond to the surface), bonded to H and C; its sort is unchecked against measurements", "r²SCAN": 538.78, "HSE06": 538.76, "PBEsol": 538.79}], "agreement": {"margin": 0.1, "all methods": {"on_each_member's_sign": {"agree": 2, "disagree": 0}, "on_each_pair's_order": {"agree": 1, "disagree": 0}}, "HSE06 against r²SCAN": {"on_each_member's_sign": {"agree": 2, "disagree": 0}, "on_each_pair's_order": {"agree": 1, "disagree": 0}, "mean_difference": -0.015, "mean_absolute_difference_as_percent_of_the_mean_size": 0.0, "mean_absolute_difference_in_changes_between_members_as_percent_of_their_mean_size": 2.9}, "PBEsol against r²SCAN": {"on_each_member's_sign": {"agree": 2, "disagree": 0}, "on_each_pair's_order": {"agree": 1, "disagree": 0}, "mean_difference": 0.03, "mean_absolute_difference_as_percent_of_the_mean_size": 0.0, "mean_absolute_difference_in_changes_between_members_as_percent_of_their_mean_size": 11.4}}}, {"quantity": "shift from free MeOH's O bonded to H and C, in eV", "methods_and_checks": ["Plane-wave PAW DFT in VASP 6.6.1, as the difference of total energies with and without a core hole, corrected on a surface for the hole's periodic images. Each functional takes the same structure, which r²SCAN+rVV10 in our DFT code relaxed, mostly from a learned potential's proposal. Each element's binding energies are tied to one measured line, so the functionals' agreement on their size shows little, and it's their changes between members that test them. The runs have a frozen core, and on our test molecules r²SCAN's 2p shifts of Al, Si, P and S were on average 6 to 7% larger than all-electron PySCF's, by up to 0.6 eV, and some metals' were off by as large a share or more. A small shift whose initial- and final-state parts nearly cancel can be off by a larger one. A member with unlike atoms of an element gives the sort that its note names. Unless the quantity names an element, that atom can be of another element from one member to the next, as the one that binds comes first. Outside metals each face has its own zero, its vacuum level, so a change of binding energy between faces includes that of their potentials, and spectra wouldn't show it as it stands. Members can differ in their site and coverage, and their own records have the known errors."], "members": [{"member": "α-cristobalite SiO₂(101) with 4.9 single silanols per nm²", "note": "1s of O in MeOH (which has no bond to the surface), bonded to H and C; counted from free MeOH's O bonded to H and C; its sort is unchecked against measurements", "r²SCAN": 0.02, "HSE06": 0.02, "PBEsol": 0.0}, {"member": "amorphous SiO₂ with 4.1 OH per nm²", "note": "1s of O in MeOH (which has no bond to the surface), bonded to H and C; counted from free MeOH's O bonded to H and C; its sort is unchecked against measurements", "r²SCAN": -0.33, "HSE06": -0.34, "PBEsol": -0.39}], "agreement": {"margin": 0.1, "all methods": {"on_each_member's_sign": {"agree": 1, "disagree": 0, "too_close_to_tell": 1}, "on_each_pair's_order": {"agree": 1, "disagree": 0}}, "HSE06 against r²SCAN": {"on_each_member's_sign": {"agree": 1, "disagree": 0, "too_close_to_tell": 1}, "on_each_pair's_order": {"agree": 1, "disagree": 0}, "mean_difference": -0.005, "mean_absolute_difference_as_percent_of_the_mean_size": 2.9, "mean_absolute_difference_in_changes_between_members_as_percent_of_their_mean_size": 2.9}, "PBEsol against r²SCAN": {"on_each_member's_sign": {"agree": 1, "disagree": 0, "too_close_to_tell": 1}, "on_each_pair's_order": {"agree": 1, "disagree": 0}, "mean_difference": -0.04, "mean_absolute_difference_as_percent_of_the_mean_size": 22.9, "mean_absolute_difference_in_changes_between_members_as_percent_of_their_mean_size": 11.4}}}, {"quantity": "C 1s binding energy from the clean face's vacuum level, in eV", "methods_and_checks": ["Plane-wave PAW DFT in VASP 6.6.1, as the difference of total energies with and without a core hole, corrected on a surface for the hole's periodic images. Each functional takes the same structure, which r²SCAN+rVV10 in our DFT code relaxed, mostly from a learned potential's proposal. Each element's binding energies are tied to one measured line, so the functionals' agreement on their size shows little, and it's their changes between members that test them. The runs have a frozen core, and on our test molecules r²SCAN's 2p shifts of Al, Si, P and S were on average 6 to 7% larger than all-electron PySCF's, by up to 0.6 eV, and some metals' were off by as large a share or more. A small shift whose initial- and final-state parts nearly cancel can be off by a larger one. A member with unlike atoms of an element gives the sort that its note names. Unless the quantity names an element, that atom can be of another element from one member to the next, as the one that binds comes first. Outside metals each face has its own zero, its vacuum level, so a change of binding energy between faces includes that of their potentials, and spectra wouldn't show it as it stands. Members can differ in their site and coverage, and their own records have the known errors."], "members": [{"member": "α-cristobalite SiO₂(101) with 4.9 single silanols per nm²", "note": "1s of C in MeOH (which has no bond to the surface), bonded to 3 H and O; its sort is unchecked against measurements", "r²SCAN": 292.7, "HSE06": 292.73, "PBEsol": 292.64}, {"member": "amorphous SiO₂ with 4.1 OH per nm²", "note": "1s of C in MeOH (which has no bond to the surface), bonded to 3 H and O; its sort is unchecked against measurements", "r²SCAN": 292.2, "HSE06": 292.22, "PBEsol": 292.1}], "agreement": {"margin": 0.1, "all methods": {"on_each_member's_sign": {"agree": 2, "disagree": 0}, "on_each_pair's_order": {"agree": 1, "disagree": 0}}, "HSE06 against r²SCAN": {"on_each_member's_sign": {"agree": 2, "disagree": 0}, "on_each_pair's_order": {"agree": 1, "disagree": 0}, "mean_difference": 0.025, "mean_absolute_difference_as_percent_of_the_mean_size": 0.0, "mean_absolute_difference_in_changes_between_members_as_percent_of_their_mean_size": 2.0}, "PBEsol against r²SCAN": {"on_each_member's_sign": {"agree": 2, "disagree": 0}, "on_each_pair's_order": {"agree": 1, "disagree": 0}, "mean_difference": -0.08, "mean_absolute_difference_as_percent_of_the_mean_size": 0.0, "mean_absolute_difference_in_changes_between_members_as_percent_of_their_mean_size": 8.0}}}, {"quantity": "shift from free MeOH's C bonded to 3 H and O, in eV", "methods_and_checks": ["Plane-wave PAW DFT in VASP 6.6.1, as the difference of total energies with and without a core hole, corrected on a surface for the hole's periodic images. Each functional takes the same structure, which r²SCAN+rVV10 in our DFT code relaxed, mostly from a learned potential's proposal. Each element's binding energies are tied to one measured line, so the functionals' agreement on their size shows little, and it's their changes between members that test them. The runs have a frozen core, and on our test molecules r²SCAN's 2p shifts of Al, Si, P and S were on average 6 to 7% larger than all-electron PySCF's, by up to 0.6 eV, and some metals' were off by as large a share or more. A small shift whose initial- and final-state parts nearly cancel can be off by a larger one. A member with unlike atoms of an element gives the sort that its note names. Unless the quantity names an element, that atom can be of another element from one member to the next, as the one that binds comes first. Outside metals each face has its own zero, its vacuum level, so a change of binding energy between faces includes that of their potentials, and spectra wouldn't show it as it stands. Members can differ in their site and coverage, and their own records have the known errors."], "members": [{"member": "α-cristobalite SiO₂(101) with 4.9 single silanols per nm²", "note": "1s of C in MeOH (which has no bond to the surface), bonded to 3 H and O; counted from free MeOH's C bonded to 3 H and O; its sort is unchecked against measurements", "r²SCAN": 0.2, "HSE06": 0.2, "PBEsol": 0.16}, {"member": "amorphous SiO₂ with 4.1 OH per nm²", "note": "1s of C in MeOH (which has no bond to the surface), bonded to 3 H and O; counted from free MeOH's C bonded to 3 H and O; its sort is unchecked against measurements", "r²SCAN": -0.31, "HSE06": -0.31, "PBEsol": -0.38}], "agreement": {"margin": 0.1, "all methods": {"on_each_member's_sign": {"agree": 2, "disagree": 0}, "on_each_pair's_order": {"agree": 1, "disagree": 0}}, "HSE06 against r²SCAN": {"on_each_member's_sign": {"agree": 2, "disagree": 0}, "on_each_pair's_order": {"agree": 1, "disagree": 0}, "mean_difference": 0.0, "mean_absolute_difference_as_percent_of_the_mean_size": 0.0, "mean_absolute_difference_in_changes_between_members_as_percent_of_their_mean_size": 0.0}, "PBEsol against r²SCAN": {"on_each_member's_sign": {"agree": 2, "disagree": 0}, "on_each_pair's_order": {"agree": 1, "disagree": 0}, "mean_difference": -0.055, "mean_absolute_difference_as_percent_of_the_mean_size": 21.6, "mean_absolute_difference_in_changes_between_members_as_percent_of_their_mean_size": 5.9}}}]}